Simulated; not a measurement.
{"formula": "Ti6IrAl", "space_group": "Amm2", "property": "Mössbauer parameters", "of": {"nucleus": "193Ir"}, "method": {"name": "r²SCAN", "program": "dft", "known_error": "These runs use the DFT code's usual PAW data, as the ground state did."}, "notes": ["The hyperfine field rests on the calculated magnetic order, leaves out its orbital and dipolar parts, which can be as large, and isn't given as a value. It has hardly been tested at this nucleus, and may be several times off.", "Spin–orbit coupling is left out, which can move the gradients at and beside Ir. In our tests it moved some heavy elements' by next to nothing, and Bi's in Bi₂Se₃ by over half.", "The gradients are those of the magnetic state, whose order, uneven filling of the orbitals or slight distortion can give a site a gradient or an asymmetry that the structure's symmetry forbids."], "caution": "The crystal's structure or ground state is in some doubt; see the notes after the results.", "values": {"sites": {"Ir": {"isomer_shift_mm_per_s": 1.72, "quadrupole_splitting_mm_per_s": -1.35, "Vzz_1e21_V_per_m2": -8.73, "asymmetry": 0.1, "Vzz_axis": "along b", "contact_hyperfine_field_T": null}}}, "structure": {"cell": {"a": 4.477, "b": 6.447, "c": 9.015}, "sites": [["Ti", "2a", 0, 0, 0], ["Ti", "2b", 0.5, 0, 0.2342], ["Ti", "4d", 0, 0.2497, 0.243], ["Ti", "4e", 0.5, 0.2363, 0.4948], ["Ir", "2a", 0, 0, 0.4961], ["Al", "2b", 0.5, 0, 0.7544]], "relaxed_in": "r²SCAN", "starting_structure": "a calculated one from the Alexandria database"}, "ground_state": {"method": "r²SCAN", "program": "dft", "energy_above_hull_meV_per_atom": 61, "magnetic_order": "antiferromagnetic"}, "notes_on_the_results": {"notes": ["The parameters are for atoms at rest. Velocities are for the γ ray of 73 keV. The splitting has the sign of eQVzz, for the ground level's tabulated quadrupole moment Q of +751 mb (Stone, IAEA, INDC(NDS)-0833, 2021).", "At Ir the calculation gives a contact hyperfine field of size 46.7 T.", "By Löwdin's projections in the DFT code, Ir's d orbitals hold 7.94 electrons, and dxy + dx²−y² − (dxz + dyz)/2 − dz² is −0.03, with z along the axis of Vzz. These counts move charge from anions to cations, so they compare only between sites with like neighbours, and to about 0.03 electron. A positive imbalance makes Vzz more positive, but uneven p orbitals, which aren't counted, often outweigh it.", "The isomer shift is against Ir metal, from the density at the nucleus by a straight line that is fitted to the measured shifts of 7 sites. So few sites make the known error itself unsure, and five of them are complex ions, which we calculated in salts of our own choice.", "The remaining notes are on the crystal's structure and ground state.", "Only some starts reach its moments, and DFT often gives such a metal moments that the real one lacks, so this one's may not be real."]}, "run_times": {"this_property": ["r²SCAN single point with electric field gradients (16 atoms, 700 k-points, spin-polarised): 2.1 min on 16 vCPUs (Intel Xeon).", "r²SCAN single point with electric field gradients on a coarser k-mesh as a check (16 atoms, 320 k-points, spin-polarised): 1.9 min on 4 vCPUs (Intel Xeon).", "r²SCAN single point (16 atoms, 320 k-points, spin-polarised): 44 s on 16 vCPUs (AMD EPYC).", "Together these used 52 vCPU-minutes."]}}